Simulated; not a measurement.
{"formula": "CuBr", "space_group": "F-43m", "property": "the optical frequencies, with the atoms that move in each", "method": {"name": "lattice dynamics at Γ, starting from the crystal as relaxed in revPBE+D3", "program": "our DFT code", "run_in": "revPBE+D3", "as_run": ["Our DFT code calculated the vibrations at Γ by perturbation theory in revPBE+D3, for the relaxed crystal."], "in_general": "The harmonic frequencies at the zone centre of the primitive cell are calculated in the ground state's own method and magnetic order, for a metal or an insulator. They leave out the longitudinal shift, anharmonicity and the rest of the zone, so they can't show that a crystal is stable. Against 15 or more crystals' measurements, r²SCAN's and HSE06's highest frequency was typically 2 or 3% off, more if soft. Our DFT code gives the force constants, or VASP the forces on displaced atoms, from which our own scripts take them. The scripts impose the crystal's symmetry and the acoustic sum rule, and find the modes."}, "notes": ["Our DFT code calculated the vibrations at Γ by perturbation theory in revPBE+D3, for the relaxed crystal."], "values": {"lowest_optical_vibration_at_Γ_in_cm⁻¹": 148, "highest_vibration_at_Γ_without_the_longitudinal_shift_in_cm⁻¹": 148}, "structure": {"cell": {"a": 5.6}, "sites": [["Cu", "4a", 0, 0, 0], ["Br", "4c", 0.25, 0.25, 0.25]], "relaxed_in": "revPBE+D3", "starting_structure": "a measured one from the Crystallography Open Database"}, "notes_on_the_results": {"notes": ["Optical vibrations at Γ in cm⁻¹: 148 (×3). Its kinetic energy is 56% Cu and 44% Br. In a polar crystal these are the transverse frequencies.", "Each element's frequency in cm⁻¹, if one of its atoms moved in every primitive cell, all in step, with the other atoms held, as a root mean square over sites and directions: Cu 110 and Br 99. That leaves out the forces between an atom and its own copies, the nearest 4.0 Å away, so an atom that moved alone could be far faster. The root mean square of all the frequencies at Γ, with the three acoustic ones as zero, is 105 cm⁻¹."]}, "run_times": {"this_calculation": ["Our DFT code, revPBE+D3 DFPT Γ-point phonons with their ground state (2 atoms, 1,024 k-points): 7 s on 4 vCPUs (Intel Xeon)."]}}